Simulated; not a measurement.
{"formula": "Ca2Pb", "space_group": "Pnma", "property": "electric field gradients and quadrupole couplings", "method": {"name": "r²SCAN", "program": "dft", "known_error": "In our tests on 74 crystals, 83 quadrupole couplings of various elements lay typically 10% from the measured ones, and within 25% four times in five, though small ones can be far off."}, "notes": ["The gradients are for atoms at rest. Vzz is the tensor's principal value of largest size. A coupling is the size of eQVzz/h, for the isotope's tabulated quadrupole moment Q (Stone, IAEA, INDC(NDS)-0833, 2021). A site's number counts its element's sites in the structure's order.", "Spin–orbit coupling is left out, which can move the gradients at and beside Pb. In our tests it moved some heavy elements' by next to nothing, and Bi's in Bi₂Se₃ by over half.", "We haven't compared a gradient at Pb with measurement, so the known error doesn't cover it.", "The remaining notes are on the crystal's structure and ground state.", "The ground state's two gaps alone don't show whether spin–orbit coupling has inverted the bands.", "Without spin–orbit coupling, the gap in r²SCAN of a compound of Pb, Bi or Po can be far wider than the real one, as it is in PbTe and Bi₂Te₃.", "With spin–orbit coupling a gap in r²SCAN is usually too narrow, unless the bands are inverted, so it needn't be nearer the real one than the gap without."], "values": {"sites": {"Ca1": {"Vzz_1e21_V_per_m2": 0.84, "asymmetry": 0.46, "Vzz_axis": "at 22° to its shortest bond (to Pb)", "isotope": "43Ca", "quadrupole_coupling_size_MHz": 0.827, "highest_NQR_line_MHz": 0.173}, "Ca2": {"Vzz_1e21_V_per_m2": 1.14, "asymmetry": 0.02, "Vzz_axis": "at 69° to its shortest bond (to Pb)", "isotope": "43Ca", "quadrupole_coupling_size_MHz": 1.12, "highest_NQR_line_MHz": 0.241}, "Pb": {"Vzz_1e21_V_per_m2": 4.58, "asymmetry": 0.7}}}, "structure": {"cell": {"a": 7.991, "b": 5.111, "c": 9.581}, "sites": [["Ca", "4c", 0.021, 0.25, 0.184], ["Ca", "4c", 0.1575, 0.25, 0.5717], ["Pb", "4c", 0.2507, 0.25, 0.8928]], "relaxed_in": "r²SCAN", "starting_structure": "a calculated one from the Materials Project"}, "ground_state": {"method": "r²SCAN", "program": "dft", "energy_above_hull_meV_per_atom": 0, "magnetic_order": "none"}, "run_times": {"this_property": ["r²SCAN single point with electric field gradients (12 atoms, 108 k-points): 19 s on 4 vCPUs (AMD EPYC)."]}}